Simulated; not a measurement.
{"formula": "La8Sb5Te", "space_group": "I-4", "property": "relaxed structure and formation energy", "method": {"name": "r²SCAN+rVV10", "program": "dft", "known_error": "On compounds with a large volume per atom in our tests, it missed measured formation enthalpies by 0.06 eV per atom and volumes by 1.7% on average. Its competing phases and elements may have used any of our builds. Put on one zero, their energies agreed within 0.13 meV per atom in nine of ten, but about one magnetic run in fifty ended in another state."}, "notes": ["A learned potential took the relaxation's first steps, and DFT finished it. No distortion of lower symmetry was looked for, except any that an order of spins or orbitals brings, so the crystal may be unstable against one.", "The values with spin–orbit coupling rest on a further run, with no atom moved and the spins started along c. All the others leave it out.", "The hull is built from a list of measured and predicted phases of these elements, in the same method. Most of those were relaxed by a learned potential and then loosely by DFT, which in a few left the potential's cell as it was.", "The states at the Fermi level are averaged over about 0.1 eV.", "A label such as La1 counts that element's sites, in the structure's order.", "The formation energy is relative to double hcp La, rhombohedral Sb and trigonal Te.", "Our list of phases has no other structure of this formula, so none was compared."], "caution": "Some of these results are doubtful; see the notes after them.", "values": {"formation_energy_eV_per_atom": -1.376, "energy_above_hull_meV_per_atom": 29, "cohesive_energy_eV_per_atom": 4.97, "band_gap_eV": 0.0, "states_at_fermi_level_per_eV_per_atom": 1.06, "unenhanced_sommerfeld_coefficient_mJ_per_K2_per_mol_of_atoms": 2.5, "density_g_per_cm3": 6.81, "volume_Å3_per_atom": 32.17, "magnetic_order": "ferromagnetic", "kind_of_order_is_decided_in_this_method": false, "net_moment_μB_per_formula_unit": 1.28, "formation_energy_with_spin_orbit_eV_per_atom": -1.377, "band_gap_with_spin_orbit_eV": 0.0, "states_at_fermi_level_with_spin_orbit_per_eV_per_atom": 1.06, "dimensions_of_bonding": 3, "is_polar": false, "nearest_neighbours_Å": {"La–Sb": 3.21, "La–Te": 3.23}, "neighbours": {"La1": "5 Sb (2 at 3.22, 1 at 3.46 and 2 at 3.47 Å), 1 Te at 3.23 Å and 3 La (2 at 3.69 and 1 at 3.74 Å)", "La2": "5 Sb at 3.21 to 3.48 Å, 1 Te at 3.51 Å and 3 La (1 at 3.69, 1 at 3.74 and 1 at 3.75 Å)", "Sb1": "8 La (4 at 3.21 and 4 at 3.47 Å)", "Sb2": "8 La at 3.21 to 3.48 Å", "Te": "8 La (4 at 3.23 and 4 at 3.51 Å)"}, "lowest_mixture_of_other_formulas": [{"formula": "La4Sb3Te", "space_group": "I4/mmm", "share_of_atoms": 0.571, "formation_energy_eV_per_atom": -1.64, "structure_is_from": "Alexandria"}, {"formula": "La2Sb", "space_group": "I4/mmm", "share_of_atoms": 0.429, "formation_energy_eV_per_atom": -1.091, "structure_is_from": "the Materials Project"}], "energy_above_that_mixture_meV_per_atom": 29}, "structure": {"cell": {"a": 9.651, "c": 9.672}, "sites": [["La", "8g", 0.0718, 0.1774, 0.3037], ["La", "8g", 0.0722, 0.3194, 0.9437], ["Sb", "2a", 0, 0, 0], ["Sb", "8g", 0.1251, 0.2499, 0.6239], ["Te", "2c", 0, 0.5, 0.25]], "relaxed_in": "r²SCAN+rVV10", "before_relaxation": {"source": "a calculated one from the Alexandria database", "space_group": "I-4", "cell": {"a": 9.683, "c": 9.702}, "sites": [["La", "8g", 0.0722, 0.1779, 0.3037], ["La", "8g", 0.0717, 0.3197, 0.9439], ["Sb", "2a", 0, 0, 0], ["Sb", "8g", 0.1249, 0.2495, 0.6242], ["Te", "2c", 0, 0.5, 0.25]]}}, "notes_on_the_results": {"notes": ["The relaxed crystal is itself among the listed phases, one from Alexandria.", "The magnetic order is undecided, since the lowest states are too close to rank with confidence. DFT often gives a metal weak moments that the real one lacks, so this one's may not be real."]}, "run_times": {"relaxation_and_ground_state": ["The learned potential PET-MAD, first guess at the structure, which DFT may not use (14 atoms): 15 s on 4 vCPUs (Intel Xeon).", "r²SCAN+rVV10 single point, 2 runs (14 atoms): 25 s (72 k-points, light settings) and 38 s (3×3×3 k-mesh, spin-polarised) on 4 vCPUs (Intel Xeon).", "r²SCAN+rVV10 single point, 9 runs (14 atoms): from 11 s (192 k-points) to 3.3 min (72 k-points, spin-polarised, light settings) on 16 vCPUs, summing to 10 min.", "r²SCAN+rVV10 relaxation, 2 runs (14 atoms, 96 k-points, spin-polarised, 4 steps): 59 to 66 s each on 16 vCPUs (Intel Xeon).", "r²SCAN+rVV10 single point with band energies (14 atoms, 192 k-points, bands at 89 k-points, spin-polarised): 3.0 min on 16 vCPUs (Intel Xeon).", "r²SCAN+rVV10 single point with density of states (14 atoms, 45 k-points, 360-point k-mesh for the density of states, spin-polarised): 62 s on 16 vCPUs (Intel Xeon).", "r²SCAN+rVV10+SOC single point with density of states (14 atoms, 45 k-points, 360-point k-mesh for the density of states): 2.2 min on 16 vCPUs (Intel Xeon).", "Together these used 5.0 vCPU-hours."]}}